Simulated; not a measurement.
{"formula": "Np2MnIr3", "space_group": "R-3m", "property": "optical response and colour of a metal", "method": {"name": "r²SCAN", "program": "dft", "known_error": "In our tests on 21 metals, its reflectance near 633 nm missed the measured one by 4 percentage points in the median, but by 19 to 28 in copper, TiN and AuAl₂, and in an earlier test by 38 in VN."}, "notes": ["The spectrum is that of independent particles, without local fields or spin–orbit coupling. The free electrons' damping isn't calculated, but taken as 0.1 eV. The transitions between bands are smeared by 0.1 eV, and their lifetimes, which would smooth peaks and dips, are left out.", "A reflectance is a flat surface's at normal incidence, and the colour is that of its mirror reflection in daylight. They and ε are means over polarisations. The film is free-standing and has that mean ε, and the sunlight is AM1.5G. The sphere is far smaller than the wavelength, and a value for a range is a mean over photon energy.", "These are the figures of the magnetic order that is given, and can change much with that order. The plasma energy and colour can be far off if the moments are false. Correlation, which makes the electrons of a narrow f band heavier, is left out, so the real plasma energies are probably lower. r²SCAN misplaces the f levels of Np, so the transitions from or to them are unreliable.", "The lowest plasmon is taken as the first energy at which ε₁ rises through zero with an ε₂ under 2, or under 5 if that zero is sharp. The strongest peak of energy loss can lie far higher. Over 8 eV ε₁ often grazes zero, so the plasmon can be many eV wide, and another zero could have counted. Its energy hasn't been tested against measurement.", "The remaining notes are on the crystal's structure and ground state.", "A partly filled 5f shell has several states in r²SCAN, and a calculation can end in one that is up to 0.1 eV per atom above the lowest, with another gap and another ranking of the magnetic orders. In our tests, r²SCAN's volumes for metals with moments on uranium, plutonium or americium ran from 6% too small to 15% too large.", "The ground state's moments on neptunium are the spins alone, without the orbital moments that spin–orbit coupling brings. The real moments on neptunium, and their order, may be quite different, and in many such metals they vanish.", "DFT can miss strong correlation in the 5f bands of neptunium, so the real states at the Fermi level may be quite different.", "r²SCAN can give a metal moments that are too large, or that the real one lacks, and can choose the wrong order."], "caution": "The crystal's structure or ground state is in some doubt; see the notes after the results.", "values": {"unscreened_plasma_energy_of_free_electrons_eV": 3.56, "least_unscreened_plasma_energy_over_polarisations_eV": 3.43, "polarisation_of_plasmon_and_onset": "none, as they are those of the mean ε", "lowest_plasmon_eV": 14.51, "interband_onset_eV": null, "reflectance_percent": {"450 nm": 54, "550 nm": 58, "633 nm": 62, "650 nm": 62}, "permittivity_at_633_nm": {"ε1": -3.8, "ε2": 30}, "interband_ε2": {"0.5 eV": 64, "0.75 eV": 43, "1 eV": 45, "1.25 eV": 43, "1.5 eV": 40, "2 eV": 29, "3 eV": 19, "5 eV": 10}, "plasmonic_quality_−ε1/ε2_at_633_nm": 0.13, "colour_CIELAB": {"L*": 81, "a*": 2, "b*": 4, "C*": 5}, "sunlight_absorbed_by_an_opaque_piece_percent": 39, "daylight_through_a_10_nm_film_percent": 18, "width_of_hyperbolic_range_eV": 0.0, "absorption_of_a_small_sphere_in_water_um2_per_um3": {"400 to 700 nm": 12, "700 to 1350 nm": 3.4}, "mean_interband_ε2_from_800_to_2500_nm": 45}, "structure": {"cell": {"a": 5.5, "c": 12.344}, "sites": [["Np", "6c", 0, 0, 0.3746], ["Mn", "3a", 0, 0, 0], ["Ir", "9d", 0.5, 0, 0.5]], "relaxed_in": "r²SCAN", "starting_structure": "a guess, made by putting other elements into another crystal's structure, and relaxing or resizing it with learned potentials"}, "ground_state": {"method": "r²SCAN", "program": "dft", "energy_above_hull_meV_per_atom": 0, "magnetic_order": "ferrimagnetic"}, "notes_on_the_results": {"notes": ["The free electrons' plasma energy is 3.56 eV (3.6 across c and 3.4 along c). The mean ε₁ first rises through zero at 0.74 eV, but with an ε₂ of 47 that is too damped to count as a plasmon. The lowest zero that is sharp, or has little loss, is the plasmon at 14.51 eV.", "The mean ε₂ of the transitions between bands is already over 1 at 0.3 eV, the lowest energy that is looked at, so no onset is given. A clear window, in which it stays under 1 just above the plasmon, is looked for only where the plasmon lies under 5 eV.", "The absorption of a small sphere of it in water has no strong, clear peak between 0.5 and 5 eV, but rises to 53 μm² per μm³ by 5 eV. The sphere's plasmon needs ε₁ near −3.5 and a small ε₂.", "From 2.26 eV to 3.17 eV, ε₁ is negative for one polarisation and positive for another, and that is the widest of several such stretches. But to count as hyperbolic it has to be larger in size than ε₂ in both, and no such range is 0.05 eV wide. Within that stretch it comes nearest at 2.47 eV, where ε is −2.3 + 20i across c and 2.6 + 22i along c.", "The remaining notes are on the crystal's structure and ground state.", "Spin–orbit coupling takes the ground state's density of states at the Fermi level from 0.95 to 1.15 per eV per atom. So large a change may come from a sharp peak, and is then unreliable."]}, "run_times": {"this_property": ["r²SCAN single point with independent-particle optics (6 atoms, 1,024 k-points, 77 empty bands, k·p interpolation between the k-points, spin-polarised): 22 min on 16 vCPUs (Intel Xeon)."]}}